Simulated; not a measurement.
{"formula": "Nb4Rh5Bi5", "space_group": "I-4", "property": "relaxed structure and formation energy", "method": {"name": "r²SCAN", "program": "dft", "known_error": "On compounds other than oxides and halides in our tests, it missed measured formation enthalpies by 0.06 eV per atom and volumes by 1.6% on average. Its competing phases and elements may have used any of our builds. Put on one zero, their energies agreed within 0.13 meV per atom in nine of ten, but about one magnetic run in fifty ended in another state."}, "notes": ["A learned potential took the relaxation's first steps, and DFT finished it. No distortion of lower symmetry was looked for, except any that an order of spins or orbitals brings, so the crystal may be unstable against one.", "The values with spin–orbit coupling rest on a further run, with no atom moved. All the others leave it out. In our tests on four compounds of Pb, formation energies lay 0.12 eV per atom below measured enthalpies on average without the coupling, and 0.03 below with it.", "The hull is built from a list of measured and predicted phases of these elements, in the same method. Most of those were relaxed by a learned potential and then loosely by DFT, which in a few left the potential's cell as it was.", "In our tests the cohesive energies of 22 transition metals missed by 0.4 eV per atom on average, and a compound carries its elements' errors in proportion.", "Without spin–orbit coupling, which lowers free atoms of Tl, Pb, Bi and Po, the cohesive energy is too high.", "A label such as Rh1 counts that element's sites, in the structure's order.", "The formation energy is relative to bcc Nb, fcc Rh and rhombohedral Bi.", "Our list of phases has no other structure of this formula, so none was compared."], "caution": "Some of these results are doubtful; see the notes after them.", "values": {"formation_energy_eV_per_atom": -0.327, "energy_above_hull_meV_per_atom": 0, "cohesive_energy_eV_per_atom": 4.92, "band_gap_eV": 0.84, "gap_is_direct": false, "least_direct_gap_eV": 1.24, "density_g_per_cm3": 10.47, "volume_Å3_per_atom": 21.88, "magnetic_order": "none", "formation_energy_with_spin_orbit_eV_per_atom": -0.274, "band_gap_with_spin_orbit_eV": 0.8, "least_direct_gap_with_spin_orbit_eV": 1.19, "dimensions_of_bonding": 3, "is_polar": false, "nearest_neighbours_Å": {"Nb–Rh": 2.57, "Rh–Bi": 2.68}, "neighbours": {"Nb": "4 Rh at 2.57 to 2.72 Å and 6 Bi at 3.07 to 3.32 Å", "Rh1": "4 Nb at 2.72 Å and 4 Bi at 2.78 Å", "Rh2": "3 Nb (1 at 2.57, 1 at 2.66 and 1 at 2.67 Å) and 4 Bi at 2.68 to 2.77 Å", "Bi1": "4 Rh at 2.77 Å and 4 Nb at 3.12 Å", "Bi2": "4 Rh at 2.68 to 2.78 Å and 5 Nb at 3.07 to 3.32 Å"}, "lowest_mixture_of_other_formulas": [{"formula": "NbRh", "space_group": "P4/mmm", "share_of_atoms": 0.5, "formation_energy_eV_per_atom": -0.452, "structure_is_from": "the Materials Project"}, {"formula": "Bi", "share_of_atoms": 0.357}, {"formula": "NbRh3", "space_group": "P6_3/mmc", "share_of_atoms": 0.143, "formation_energy_eV_per_atom": -0.582, "structure_is_from": "the Materials Project"}], "energy_above_that_mixture_meV_per_atom": -18}, "structure": {"cell": {"a": 9.862, "c": 6.3}, "sites": [["Nb", "8g", 0.0968, 0.1988, 0.2568], ["Rh", "2a", 0, 0, 0], ["Rh", "8g", 0.1084, 0.7168, 0.4708], ["Bi", "2c", 0, 0.5, 0.25], ["Bi", "8g", 0.0861, 0.2207, 0.762]], "relaxed_in": "r²SCAN", "before_relaxation": {"source": "a calculated one from the Open Quantum Materials Database", "space_group": "I-4", "cell": {"a": 9.907, "c": 6.323}, "sites": [["Nb", "8g", 0.0969, 0.1987, 0.2564], ["Rh", "2a", 0, 0, 0], ["Rh", "8g", 0.1087, 0.7164, 0.4709], ["Bi", "2c", 0, 0.5, 0.25], ["Bi", "8g", 0.0856, 0.2209, 0.7621]]}}, "notes_on_the_results": {"notes": ["No moments survive from a start with parallel spins.", "The band gap is indirect, from the zone-boundary point k = (0.5, 0, 0.5) to the zone-boundary point k = (0.5, 0.5, 0). The least direct gap lies at the zone-boundary point k = (0.5, 0, 0.5). Here k is in the reciprocal axes of the conventional cell.", "Spin–orbit coupling narrows the gap in r²SCAN little, if at all. In our tests on such compounds of Pb, Bi or Po, that gap was typically 20 to 30% narrower than HSE06's, which may itself be too wide."]}, "run_times": {"relaxation_and_ground_state": ["The learned potential PET-MAD, first guess at the structure, which DFT may not use (14 atoms): 15 s on 4 vCPUs (AMD EPYC).", "r²SCAN single point, 4 runs (14 atoms): from 22 s (32 k-points, spin-polarised) to 55 s (192 k-points) on 4 vCPUs (Intel Xeon), summing to 2.5 min.", "r²SCAN relaxation (14 atoms, 81 k-points, 6 steps): 10 s on 16 vCPUs (AMD EPYC).", "r²SCAN single point with band energies (14 atoms, 96 k-points, bands at 62 k-points): 14 s on 16 vCPUs (AMD EPYC).", "r²SCAN single point with band energies, 2 runs (14 atoms, 96 k-points): 34 s (bands at 10 k-points) and 37 s (bands at 13 k-points) on 4 vCPUs (Intel Xeon).", "r²SCAN+SOC single point with band energies (14 atoms, 45 k-points, bands at 9 k-points): 35 s on 16 vCPUs (Intel Xeon).", "Together these used 31 vCPU-minutes."]}}